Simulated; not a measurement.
{"material": "amorphous Ge₁₄Te₃₄Se₃₀S₂₂", "nominal_atomic_percent": {"Ge": 14.0, "S": 22.0, "Se": 30.0, "Te": 34.0}, "how_its_cells_were_made": "A learned potential (a NEP) cooled 6 melts of about 100 atoms (starting temperature 1200 K) at 0.7 K/ps, under 0.3 GPa, and another, PET-MAD, annealed them. VASP, in r²SCAN+rVV10 without spin, then relaxed each glass's atoms and volume at 0 K. The melts were cooled under a load, which was chosen to bring six trial glasses near their measured densities. So fast a quench leaves more disorder than a real glass has, and the composition may really crystallise or unmix.", "cell": "Number 5 of 6. One cell's values scatter about the glass's.", "atoms_in_the_cell": {"Ge": 14, "S": 22, "Se": 30, "Te": 34}, "structure": {"method": "A learned potential's quench, last relaxed in r²SCAN+rVV10 by our DFT code.", "cubic_cell_side_angstrom": 14.623, "positions_angstrom": {"Ge": [[6.93, 5.11, 2.37], [5.43, 10.87, 7.54], [3.0, 2.09, 5.6], [5.67, 7.28, 7.25], [8.53, 2.45, 8.94], [1.42, 4.6, 5.64], [11.36, 12.61, 4.67], [5.31, 3.85, 7.68], [10.31, 9.3, 4.45], [8.61, 9.49, 7.5], [11.46, 7.45, 7.61], [12.75, 5.7, 9.78], [2.91, 5.88, 8.76], [6.23, 5.15, 14.08]], "S": [[12.17, 10.51, 4.7], [13.57, 7.12, 8.23], [9.79, 2.97, 10.68], [2.95, 3.83, 4.18], [4.66, 7.19, 9.21], [9.63, 3.48, 3.67], [12.78, 6.94, 11.64], [14.12, 5.18, 4.69], [5.32, 5.41, 6.08], [7.35, 10.9, 8.67], [10.4, 13.0, 6.66], [3.61, 3.82, 9.13], [13.56, 12.7, 1.81], [1.29, 2.76, 6.89], [8.48, 10.15, 5.39], [8.19, 5.41, 0.53], [12.73, 12.83, 11.12], [1.52, 6.39, 10.46], [5.15, 12.8, 6.39], [7.07, 4.14, 9.03], [1.99, 6.44, 6.79], [0.91, 11.69, 13.21]], "Se": [[9.73, 13.93, 9.82], [2.28, 0.16, 4.43], [9.71, 8.94, 2.16], [13.69, 3.52, 9.93], [6.03, 3.26, 12.64], [3.89, 10.7, 9.35], [5.78, 7.11, 12.76], [3.15, 1.25, 11.63], [5.19, 1.78, 6.55], [4.8, 4.96, 1.34], [2.81, 7.21, 13.96], [5.91, 1.46, 14.15], [14.49, 3.67, 12.13], [7.07, 6.93, 3.87], [11.68, 9.58, 13.46], [9.76, 1.96, 6.99], [10.76, 9.55, 8.51], [7.96, 7.26, 7.82], [0.57, 6.57, 0.18], [9.72, 12.48, 2.95], [4.96, 9.15, 5.96], [0.14, 10.74, 9.59], [5.67, 12.81, 11.44], [10.53, 5.64, 8.9], [7.18, 13.67, 6.15], [9.99, 2.43, 14.13], [11.14, 7.2, 5.25], [7.45, 3.08, 3.47], [2.01, 4.73, 11.83], [1.08, 12.19, 2.13]], "Te": [[12.44, 6.11, 0.96], [12.86, 9.01, 0.99], [3.36, 0.89, 14.18], [7.12, 8.86, 2.25], [9.68, 13.21, 13.94], [0.52, 9.74, 11.96], [13.66, 0.3, 7.09], [1.28, 4.01, 0.56], [14.44, 14.49, 10.65], [9.31, 11.65, 11.44], [9.98, 4.28, 5.92], [8.05, 7.6, 11.73], [3.27, 13.51, 10.7], [1.89, 9.6, 8.17], [3.36, 9.0, 1.1], [5.46, 11.06, 13.29], [1.24, 11.19, 4.47], [2.98, 7.56, 3.38], [10.25, 0.68, 1.33], [6.57, 12.42, 0.83], [13.4, 14.23, 4.28], [11.15, 5.99, 13.17], [12.46, 12.61, 7.85], [9.24, 0.9, 12.18], [13.41, 2.88, 4.11], [13.2, 12.62, 13.64], [13.53, 2.87, 1.32], [8.97, 9.62, 13.49], [4.26, 0.2, 2.79], [7.38, 0.12, 9.32], [4.68, 12.06, 2.8], [0.5, 8.59, 4.03], [8.07, 14.29, 3.71], [14.28, 0.6, 13.35]]}}, "density": {"method": "The volume that VASP's r²SCAN+rVV10 gave after the learned potential's quench.", "known_error": "It was about 4% under the measured density in 32 chalcogenide glasses and films.", "g_per_cm3": 4.48}, "thermal_conductivity": {"method": "Calculated by the harmonic theory of Allen and Feldman, in r²SCAN+rVV10 without spin, by our plane-wave PAW DFT code. That relaxed the cell's atoms again at its volume, to 0.003 eV/Å, and found its force constants by perturbation theory, at 300 eV and Γ. They were interpolated to 4×4×4 wavevectors. The long-ranged forces of the Born charges are left out in this cell, and the levels there are smeared by 0.05 eV. A mode's diffusivity sums its couplings to the others by the heat flux, and we gave that sum's delta function a Gaussian's standard deviation of 0.38 meV, which is four spacings of the lower half of the modes. The modes have Bose–Einstein statistics, and the structure is frozen at every temperature. Anharmonicity, the long free paths of sound waves, any electrons' heat and a film's interfaces are left out.", "known_error": "It usually reads low, and it failed its check on changes. For about 35 chalcogenide glasses and films at room temperature, it gave a median of about 0.75 of the measured value, and 0.6 to 1.15 for eight in ten. Most bulk selenides read about 0.7, as did Ge₂Sb₂Te₅, the best-measured film, while one laboratory's films and two Te-rich glasses mostly read high. It followed the changes among bulk Ge–Ga–Se glasses, but among like tellurides it did worse than assuming none. Other temperatures are unchecked, and many such glasses soften or crystallise below 600 K.", "at_300_k_w_per_m_k": 0.126, "along_x_y_and_z_at_300_k_w_per_m_k": [0.116, 0.135, 0.127], "by_temperature_w_per_m_k": {"100 K": 0.117, "150 K": 0.122, "200 K": 0.124, "250 K": 0.126, "300 K": 0.126, "400 K": 0.127, "500 K": 0.127, "600 K": 0.127}, "notes_on_the_results": {"cautions": ["Its response to a field was very uneven, or off by over 10% by the program's estimate, so it was run again without the field."]}}, "run_times": ["r²SCAN+rVV10 relaxation, perturbation theory with a field and Allen–Feldman sums in our DFT code (100 atoms): 1,052 s on 16 vCPUs (AMD EPYC).", "r²SCAN+rVV10 relaxation, perturbation theory and Allen–Feldman sums in our DFT code (100 atoms): 883 s on 16 vCPUs (AMD EPYC)."]}